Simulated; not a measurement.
{"formula": "CrNi2Ir", "space_group": "P4/mmm", "property": "optical response and colour of a metal", "method": {"name": "r²SCAN", "program": "dft", "known_error": "In our tests on 21 metals, its reflectance near 633 nm missed the measured one by 4 percentage points in the median, but by 19 to 28 in copper, TiN and AuAl₂, and in an earlier test by 38 in VN."}, "notes": ["The spectrum is that of independent particles, without local fields or spin–orbit coupling. The free electrons' damping isn't calculated, but taken as 0.1 eV. The transitions between bands are smeared by 0.1 eV, and their lifetimes, which would smooth peaks and dips, are left out.", "A reflectance is a flat surface's at normal incidence, and the colour is that of its mirror reflection in daylight. They and ε are means over polarisations. The film is free-standing and has that mean ε, and the sunlight is AM1.5G. The sphere is far smaller than the wavelength, and a value for a range is a mean over photon energy.", "These are the figures of the magnetic order that is given, and can change much with that order. The plasma energy and colour can be far off if the moments are false.", "The lowest plasmon is taken as the first energy at which ε₁ rises through zero with an ε₂ under 2, or under 5 if that zero is sharp. The strongest peak of energy loss can lie far higher. Over 8 eV ε₁ often grazes zero, so the plasmon can be many eV wide, and another zero could have counted. Its energy hasn't been tested against measurement.", "The remaining notes are on the crystal's structure and ground state.", "r²SCAN puts the magnetic metals Cr, Fe and Co too low in energy beside many of their compounds, so one that has been made can seem unstable, most of all where that element is among its competing phases.", "r²SCAN can give a metal moments that are too large, or that the real one lacks, and can choose the wrong order."], "values": {"unscreened_plasma_energy_of_free_electrons_eV": 5.43, "least_unscreened_plasma_energy_over_polarisations_eV": 5.21, "polarisation_of_plasmon_and_onset": "along c", "lowest_plasmon_eV": 22.23, "interband_onset_eV": null, "reflectance_percent": {"450 nm": 69, "550 nm": 68, "633 nm": 67, "650 nm": 66}, "permittivity_at_633_nm": {"ε1": -2.0, "ε2": 43}, "interband_ε2": {"0.5 eV": 81, "0.75 eV": 64, "1 eV": 45, "1.25 eV": 40, "1.5 eV": 39, "2 eV": 43, "3 eV": 21, "5 eV": 5.9}, "plasmonic_quality_−ε1/ε2_at_633_nm": 0.05, "colour_CIELAB": {"L*": 86, "a*": 1, "b*": -1, "C*": 1}, "sunlight_absorbed_by_an_opaque_piece_percent": 31, "daylight_through_a_10_nm_film_percent": 10, "width_of_hyperbolic_range_eV": 0.0, "absorption_of_a_small_sphere_in_water_um2_per_um3": {"400 to 700 nm": 7.8, "700 to 1350 nm": 3.4}, "mean_interband_ε2_from_800_to_2500_nm": 51}, "structure": {"cell": {"a": 3.624, "c": 3.647}, "sites": [["Cr", "1a", 0, 0, 0], ["Ni", "2e", 0, 0.5, 0.5], ["Ir", "1c", 0.5, 0.5, 0]], "relaxed_in": "r²SCAN", "starting_structure": "a calculated one from the Alexandria database"}, "ground_state": {"method": "r²SCAN", "program": "dft", "energy_above_hull_meV_per_atom": 51, "magnetic_order": "ferrimagnetic"}, "notes_on_the_results": {"notes": ["The free electrons' plasma energy is 5.43 eV (5.2 across c and 5.8 along c). The plasmon is given for light polarised along c, where the crystal conducts best. That polarisation's ε₁ first rises through zero at 8.89 eV, but with an ε₂ of 2.7 that is too damped to count as a plasmon. With such a loss a zero counts only if its width is under a fifth of its energy, and this one's width is 4.20 eV. The lowest zero that is sharp, or has little loss, is the plasmon at 22.23 eV.", "For light polarised along c, the ε₂ of the transitions between bands is already over 1 at 0.3 eV, the lowest energy that is looked at, so no onset is given. A clear window, in which it stays under 1 just above the plasmon, is looked for only where the plasmon lies under 5 eV.", "At 633 nm, by axis, ε is 3.6 + 46i across c and −13 + 37i along c. Depending on the polarisation, it reflects 65% across c and 70% along c, a contrast of 4 points by the unrounded values.", "The absorption of a small sphere of it in water has no strong, clear peak between 0.5 and 5 eV, but rises to 87 μm² per μm³ by 5 eV. The sphere's plasmon needs ε₁ near −3.5 and a small ε₂.", "From 1.36 eV to 2.02 eV, ε₁ is negative for one polarisation and positive for another. But to count as hyperbolic it has to be larger in size than ε₂ in both, and no such range is 0.05 eV wide. Within that stretch it comes nearest at 1.80 eV, where ε is 7.8 + 41i across c and −10 + 39i along c."]}, "run_times": {"this_property": ["r²SCAN single point with independent-particle optics (4 atoms, 4,212 k-points, 1,053-point k-mesh for the optics, 73 bands, k·p interpolation between the k-points, spin-polarised): 2.3 min on 4 vCPUs (Intel Xeon)."]}}